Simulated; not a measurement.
{"formula": "Bi12GeO20", "space_group": "I23", "property": "core-level binding energy in X-ray photoemission", "of": {"line": "Ge 3d5/2"}, "method": {"name": "HSE06 without the valence electrons' spin–orbit coupling, with a core electron taken out of one atom in a supercell of 33 atoms, and the valence electrons relaxed (ΔSCF)", "program": "dft", "known_error": "In our tests without moments, this calculation in HSE06 put 15 measured lines of elements past Ti too low by 0.4 to 2.8 eV, so only differences between one element's crystals should be set against measurements."}, "notes": ["The hole leaves the supercell charged. The DFT code adds 0.45 eV for its periodic images, with the electrons' permittivity of 5.7 that it gives in r²SCAN.", "Counted from the valence band's top, an energy tells as much of that top as of the atom's charge, and a spectrum that is counted from the Fermi level would lie higher.", "The energies are the calculation's own, with no measured line to set their scale. In the supercell, the DFT code's search for a lower state of the electrons was off. Satellites, vibrations and surfaces are left out.", "The remaining notes are on the crystal's structure and ground state.", "With spin–orbit coupling a gap in r²SCAN is usually too narrow, so it needn't be nearer the real one than the gap without."], "caution": "The crystal's structure or ground state is in some doubt; see the notes after the results.", "values": {"binding_energy_from_the_valence_band_top_eV": 28.12, "counted_from": "the valence band's top"}, "structure": {"cell": {"a": 10.191}, "sites": [["Bi", "24f", 0.0165, 0.1762, 0.6813], ["Ge", "2a", 0, 0, 0], ["O", "8c", 0.1003, 0.1003, 0.1003], ["O", "8c", 0.3049, 0.3049, 0.3049], ["O", "24f", 0.0127, 0.3663, 0.2515]], "relaxed_in": "r²SCAN", "starting_structure": "a measured one from the Crystallography Open Database"}, "ground_state": {"method": "r²SCAN", "program": "dft", "energy_above_hull_meV_per_atom": 0, "magnetic_order": "none"}, "notes_on_the_results": {"notes": ["The same calculation in plain r²SCAN gives 29.50 eV. Part of that difference is the core's own, and alike in all of the element's crystals.", "The remaining notes are on the crystal's structure and ground state.", "The ground state's band edges weren't searched for again with spin–orbit coupling, so its gap with that may be too wide.", "Without spin–orbit coupling, a wide gap in r²SCAN of an oxide of Bi is typically within about 10% of the measured edge of absorption."]}, "run_times": {"this_property": ["HSE06 single point (33 atoms, 2×2×2 k-mesh): 41 s on 16 vCPUs (AMD EPYC).", "r²SCAN DFPT permittivity and Born charges with their ground state (33 atoms, 32 k-points, 160-point k-mesh for the field's response in a reduced basis): 8.1 min on 16 vCPUs (AMD EPYC).", "pydefect, image-charge correction: 2 s on 4 vCPUs (Intel Xeon).", "HSE06 ΔSCF core-level binding energy from a ground state and a spin-polarised core-hole run (33 atoms, 2×2×2 k-mesh): 1.8 min on 16 vCPUs (AMD EPYC).", "r²SCAN single point (33 atoms, 2×2×2 k-mesh): 5 s on 4 vCPUs (AMD EPYC).", "r²SCAN ΔSCF core-level binding energy from a ground state and a spin-polarised core-hole run (33 atoms, 2×2×2 k-mesh): 9 s on 16 vCPUs (AMD EPYC).", "Together these used 2.9 vCPU-hours."]}}